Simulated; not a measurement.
{"formula": "Sc5Ni2Si", "space_group": "I4/mcm", "property": "Bader charges", "method": {"name": "r²SCAN, with Bader's analysis of the density", "program": "our DFT code", "known_error": "In our tests on over 100 crystals, our DFT code's and VASP's mean charges of an element differed by 0.01 e in the median, and by about 0.3 e at most, in perchlorates, where our DFT code's match a calculation with all the electrons."}, "notes": ["A Bader charge is not an oxidation state: in a salt it's usually smaller, and in an alloy it also counts how the atoms share the space.", "Our own script averages the atoms' charges, and gives any maximum of the density on a bond between two like atoms of a non-metal or metalloid to those atoms.", "Electrons between the atoms, as in an electride, count as an atom's unless the density has a maximum there."], "structure": {"cell": {"a": 6.988, "c": 12.148}, "sites": [["Sc", "4c", 0, 0, 0], ["Sc", "16l", 0.1609, 0.6609, 0.144], ["Ni", "8h", 0.372, 0.872, 0], ["Si", "4a", 0, 0, 0.25]], "relaxed_in": "r²SCAN", "starting_structure": "a calculated one from the Alexandria database"}, "values": {"mean_charges_e": {"Sc": 1.34, "Ni": -2.01, "Si": -2.51}, "mean_basin_volumes_Å3": {"Sc": 12.9, "Ni": 24.3, "Si": 33.5}, "electrons_outside_the_atoms_per_formula_unit": 0.19}, "ground_state": {"method": "r²SCAN", "program": "our DFT code", "energy_above_hull_meV_per_atom": 36, "magnetic_order": "none"}, "notes_on_the_results": {"notes": ["The density has maxima away from the nuclei, whose 0.19 electrons per formula unit belong to no atom."]}, "run_times": {"this_property": ["Our DFT code, r²SCAN single point with Bader charges (16 atoms, 288 k-points): 42 s on 4 vCPUs (AMD EPYC)."]}}